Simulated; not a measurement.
{"formula": "MnIn2AlSe6", "space_group": "C2/c", "property": "Bader charges", "method": {"name": "r²SCAN+rVV10, with Bader's analysis of the density", "program": "our DFT code", "known_error": "In our tests on over 100 crystals, our DFT code's and VASP's mean charges of an element differed by 0.01 e in the median, and by about 0.3 e at most, in perchlorates, where our DFT code's match a calculation with all the electrons."}, "notes": ["Sites are numbered by element in the order of the structure's list, and are given only where an element's atoms differ by 0.05 e or more.", "A Bader charge is not an oxidation state: in a salt it's usually smaller, and in an alloy it also counts how the atoms share the space.", "Our own script averages the atoms' charges, and gives any maximum of the density on a bond between two like atoms of a non-metal or metalloid to those atoms.", "Electrons between the atoms, as in an electride, count as an atom's unless the density has a maximum there.", "The remaining notes are on the crystal's structure and ground state.", "r²SCAN+rVV10 can give a metal moments that are too large, or that the real one lacks, and can choose the wrong order."], "caution": "The crystal's structure or ground state is in some doubt; see the notes after the results.", "values": {"mean_charges_e": {"Mn": 1.21, "In": 1.15, "Al": 2.24, "Se": -0.96}, "charges_of_unlike_sites_e": {"Se1": -0.99, "Se2": -0.91, "Se3": -0.98}, "mean_basin_volumes_Å3": {"Mn": 11.8, "In": 20.6, "Al": 5.5, "Se": 30.8}}, "structure": {"cell": {"a": 12.467, "b": 11.418, "c": 6.877, "beta": 96.07}, "sites": [["Mn", "4e", 0, 0.0859, 0.25], ["In", "8f", 0.1782, 0.4041, 0.2807], ["Al", "4e", 0, 0.7536, 0.25], ["Se", "8f", 0.1096, 0.0821, 0.6192], ["Se", "8f", 0.1178, 0.2228, 0.079], ["Se", "8f", 0.1335, 0.3907, 0.638]], "relaxed_in": "r²SCAN+rVV10", "starting_structure": "a calculated one from the Alexandria database"}, "ground_state": {"method": "r²SCAN+rVV10", "program": "our DFT code", "energy_above_hull_meV_per_atom": 83, "magnetic_order": "ferromagnetic", "kind_of_order_is_decided_in_this_method": false}, "notes_on_the_results": {"notes": ["The remaining notes are on the crystal's structure and ground state.", "The magnetic order is undecided, since the lowest states are too close to rank with confidence.", "The ground state's bands, in r²SCAN+rVV10, touch or overlap only slightly, and that functional can close a real gap."]}, "run_times": {"this_property": ["Our DFT code, r²SCAN+rVV10 single point with Bader charges (20 atoms, 224 k-points, spin-polarised): 2.3 min on 16 vCPUs (AMD EPYC)."]}}